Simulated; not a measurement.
{"formula": "Sr4Ti4O11", "space_group": "Amm2", "property": "surface energy and work function", "of": {"face": "(0 1 1)", "terminations": ["half a plane of O, with half a plane of O at 0.15 Å and Sr2Ti2O2 at 1.53 Å beneath it as cut", "half a plane of O, with half a plane of O at 0.15 Å, Sr2Ti2O2 at 1.37 Å, O at 2.66 Å, 2 O at 2.77 Å and O at 2.96 Å beneath it as cut"]}, "method": {"name": "r²SCAN on a slab", "program": "dft", "known_error": "In our r²SCAN tests on four faces of Fe and Ni, work functions were 0.25 to 1.0 eV too low, and Fe's mean surface energy matched measurement; other magnets' are untested."}, "notes": ["The slab was started in the crystal's magnetic order, and no other was tried at the face.", "The surface stress is rough: in our test on one face of a metal, it went from 0.8 to 1.9 N/m with the mesh and the thickness.", "The cut isn't flat, but goes round some atoms.", "The cut breaks 23.0 Sr–O (2.67 to 2.98 Å) and 6.9 Ti–O (1.92 to 2.02 Å) bonds per nm², for the two new faces together.", "The slab's two sides differ, so its energy and stress are their means, and any pair of numbers is in the order of the terminations.", "The slab's atoms weren't shaken in DFT, so any distortion that orders the orbitals at the face may have been missed. In our tests with a U on six faces whose ions have a choice of orbitals, shaking lowered two surface energies, by 12 and 23%.", "The slab is bare and stoichiometric. A learned potential (PET-OMat) chose its cut and starting positions, from which r²SCAN relaxed it, with its middle held. A reconstruction may have been missed, and no other thickness was tried.", "The remaining notes are on the crystal's structure and ground state.", "Without a U, r²SCAN can turn an insulating oxide or halide with moments into a metal.", "r²SCAN can give a metal moments that are too large, or that the real one lacks, and can choose the wrong order."], "caution": "Some of these results are doubtful; see the notes after them.", "values": {"mean_surface_energy_J_per_m2": 1.21, "work_function_eV": [3.31, 3.26], "mean_tensile_surface_stress_averaged_over_directions_N_per_m": 0.5, "outer_atoms_move_out_from_slab_middle_A": [{"O": -0.45}, {"O": -0.3}]}, "structure": {"cell": {"a": 7.844, "b": 7.836, "c": 7.837}, "sites": [["Sr", "4c", 0.2375, 0, 0], ["Sr", "4c", 0.2406, 0, 0.4981], ["Ti", "4d", 0, 0.2473, 0.7483], ["Ti", "4e", 0.5, 0.2374, 0.2489], ["O", "2a", 0, 0, 0.2529], ["O", "2a", 0, 0, 0.7414], ["O", "2b", 0.5, 0, 0.2134], ["O", "4d", 0, 0.2438, 0.9977], ["O", "4e", 0.5, 0.2259, 0.4942], ["O", "8f", 0.2539, 0.2398, 0.7476]], "relaxed_in": "r²SCAN", "starting_structure": "a calculated one from the Open Quantum Materials Database", "slab": {"atoms": 76, "thickness_A": 11.1, "surface_cell": {"a": 5.54, "b": 15.69, "gamma": 90.0}}}, "ground_state": {"method": "r²SCAN", "program": "dft", "energy_above_hull_meV_per_atom": 36, "magnetic_order": "ferromagnetic", "kind_of_order_is_decided_in_this_method": false}, "notes_on_the_results": {"notes": ["In r²SCAN+U (U = 1.4 eV on Ti) the crystal is a metal. Here it's relaxed and cut without the U, which our slabs keep only for closed shells, or for magnets with a clear gap. The slab's d or f electrons may still have settled in other orbitals than the crystal's, which isn't checked directly.", "Another cut of this face gives 1.21 J/m², as the mean of its two sides.", "Another cut of this face gives 1.16 J/m², as the mean of its two sides.", "The remaining notes are on the crystal's structure and ground state.", "The crystal's relaxation began in space group P1 with 19 atoms in the primitive cell, and ended within 0.03 Å of the higher symmetry of space group Amm2.", "The magnetic order is undecided, since the lowest states are too close to rank with confidence."]}, "run_times": {"this_property": ["The learned potential PET-OMat, first guess at the structure, which DFT may not use (19 atoms): 15 s on 4 vCPUs (AMD EPYC).", "The learned potential PET-OMat, screening and relaxations of candidate slabs, 3 runs (at most 96 atoms): from 2.6 min (1 face) to 8.5 min (12 faces) on 16 vCPUs (AMD EPYC), summing to 14 min.", "r²SCAN relaxation in a fixed cell, 6 runs (spin-polarised, cell with vacuum): from 2.1 min (38 atoms, 35 k-points, 6 steps) to 7.5 min (76 atoms, 21 k-points, 6 steps) on 16 vCPUs (AMD EPYC), summing to 28 min.", "r²SCAN single point, 10 runs (spin-polarised): from 82 s (19 atoms, 900 k-points) to 8.8 min (76 atoms, 40 k-points, cell with vacuum) on 16 vCPUs (AMD EPYC), summing to 45 min.", "Together these used 23 vCPU-hours.", "These runs were for 6 cuts of its faces together."]}}